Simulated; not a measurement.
{"formula": "Rb3Ac2PuSe6", "space_group": "C2/m", "property": "refractive index and optical absorption", "method": {"name": "r²SCAN+rVV10 by independent particles, moved to HSE06's gap, without excitons, local fields, phonons or spin–orbit coupling", "program": "dft", "known_error": "We have no test on magnets, and in our tests on 54 other crystals with direct gaps over 1.2 eV, it missed the refractive index measured below the gap by 3% on average."}, "notes": ["Spin–orbit coupling, which is left out, splits a partly filled f shell, and may change the gap and this spectrum markedly.", "The onsets share the error of HSE06's gap. We have no test on such magnets, and in our tests on four magnetic dioxides of actinides HSE06 missed the measured gap by 0.3 eV on average.", "Coordinates of k are in the reciprocal axes of the conventional cell.", "The remaining notes are on the crystal's structure and ground state.", "A partly filled 5f shell has several states in r²SCAN, and a calculation can end in one that is up to 0.1 eV per atom above the lowest, with another gap and another ranking of the magnetic orders.", "r²SCAN puts the filled 5f levels of plutonium too high and the empty ones too low, so the real gap may be much wider than r²SCAN's.", "With spin–orbit coupling a gap in r²SCAN+rVV10 is usually too narrow, so it needn't be nearer the real one than the gap without.", "r²SCAN+rVV10 can choose the wrong magnetic order, or give one to a crystal that really has none."], "caution": "Some of these results are doubtful; see the notes after them.", "values": {"refractive_index_at_long_wavelengths": 2.05, "electronic_permittivity": 4.22, "refractive_index_at_589_nm": 2.12, "refractive_index_at_589_nm_by_polarisation": {"perpendicular to the ab plane": 2.04, "along b": 2.16, "along a": 2.16}, "birefringence_at_long_wavelengths": 0.101, "birefringence_at_589_nm": 0.121, "abbe_number": 22, "onset_of_direct_absorption_at_1_per_μm_eV": 3.19, "onset_above_band_gap_eV": 0.52, "onset_of_direct_absorption_at_10_per_μm_eV": 4.29, "direct_absorption_at_589_nm_per_μm": 0, "efficiency_of_an_ideal_solar_cell_0.5_μm_thick_by_direct_absorption_percent": 1.3}, "structure": {"cell": {"a": 7.8, "b": 13.466, "c": 8.313, "beta": 108.23}, "sites": [["Rb", "2a", 0, 0, 0], ["Rb", "4g", 0, 0.3315, 0], ["Ac", "4h", 0, 0.1664, 0.5], ["Pu", "2d", 0, 0.5, 0.5], ["Se", "4i", 0.2492, 0, 0.7073], ["Se", "8j", 0.2289, 0.3402, 0.7067]], "relaxed_in": "r²SCAN+rVV10", "starting_structure": "a calculated one from the Alexandria database"}, "ground_state": {"method": "r²SCAN+rVV10", "program": "dft", "energy_above_hull_meV_per_atom": 7, "magnetic_order": "ferromagnetic", "kind_of_order_is_decided_in_this_method": false}, "notes_on_the_results": {"notes": ["Every transition is moved up by 1.94 eV, which makes the least direct gap 2.94 eV, as in HSE06. The band gap in HSE06 is 2.68 eV, and without phonons nothing is absorbed between the two.", "The transition across r²SCAN+rVV10's least direct gap, at a point near k = (0, 0.79, 0), is forbidden or nearly so: its Kane energy 2|p|²/m is under 0.01 eV. The first transition at that point whose mean Kane energy is 1 eV or more lies 2.29 eV higher.", "Some polarisation reaches 1 per μm at 3.10 eV, but from 3.28 to 3.58 eV none does, and only at 3.92 eV do they all. The first polarisation lies at 5° from a and the last at 9° from c, 68° apart. In between, the strongest absorption falls back to 0.00 per μm, at 3.42 eV.", "Up to 10 eV, the mean ε₂, smoothed by 0.1 eV, has peaks of 4.7 at 5.9 eV and 6.9 at 8.3 eV.", "Sunlight (AM1.5G) offers 4.2 mA/cm² above the band gap of 2.68 eV, of which a film 500 nm thick on a mirror, with no reflection at its front, absorbs 0.6 by direct transitions. With only the radiative loss of a perfect absorber with that gap, a film's efficiency would be 1.3%. That is as uncertain as the absorption near the edge.", "The shift exceeds the gap that it corrects, so the strength of the absorption near the edge is uncertain. Where that absorption is strong, the index is uncertain too, even at long wavelengths. In a magnet one shift for all transitions is crude, and those within an ion's own shell, which colour many such crystals, are missing. With Pu, spin–orbit coupling could lower the edge by anything from almost nothing to about 1.2 eV, and no value from this spectrum is corrected for that. If p, d or f levels of Pu form a band edge, spin–orbit coupling mixes them, which can brighten a weak or forbidden transition, though not one that parity forbids, and can shrink the spread between polarisations. r²SCAN+rVV10 misplaces the f levels of Pu, so the transitions from or to them are unreliable.", "A weaker band lies below the main absorption, and the onset at 1 per μm may be either's.", "The remaining notes are on the crystal's structure and ground state.", "The ground state's moments on plutonium are the spins alone, without the orbital moments that spin–orbit coupling brings. The real moments on plutonium, and their order, may be quite different, or they may vanish.", "The magnetic order is undecided, since the lowest states are too close to rank with confidence."]}, "run_times": {"this_property": ["HSE06 single point with band energies, 2 runs (12 atoms, 12 k-points, bands at 6 k-points, spin-polarised): 3.3 to 3.6 min each on 32 vCPUs (AMD EPYC).", "PBEsol+U single point, 2 runs (12 atoms, 8 k-points, spin-polarised): 10 to 20 s each on 4 vCPUs (AMD EPYC).", "PBEsol+U search for the lowest filling of the orbitals (12 atoms, 8 k-points, spin-polarised, light settings): 54 s on 4 vCPUs (AMD EPYC).", "r²SCAN+rVV10 single point with independent-particle optics, 2 runs (12 atoms, 192 k-points, spin-polarised): 3.2 min (1 k-point for the optics, 57 empty bands) and 33 min (107 empty bands, k·p interpolation between the k-points) on 16 vCPUs (Intel Xeon).", "Together these used 14 vCPU-hours."]}}